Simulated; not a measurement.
{"formula": "Mn2(PO4)3", "space_group": "R-3", "property": "orbital make-up of the electronic states", "method": {"name": "r²SCAN+U (U = 1.7 eV on Mn), with Löwdin's projections of the states", "program": "our DFT code", "known_error": "In our tests on eleven compounds of Cr to Ni, VASP's U, which acts on other orbitals than our DFT code's, gave the d states 1 to 9 points more of the valence edge, in one made the lowest empty state another band's, and moved the d states' centre up by up to 0.4 eV and the anion's p down by up to 0.6 in the five where those were compared, while another choice of orbitals often changes a share by 10 to 60% of itself."}, "notes": ["Our DFT code projects the states on free atoms' orbitals, made orthogonal by Löwdin's method, and our own script averages over energy, so counts and shares are approximate.", "A shell's centre is the mean energy of the middle 80% of its filled states, over all its element's atoms, and its marks are the means around their 10% and 90% points. Its count includes its share of the bonds, so a formally empty shell has one too.", "What a shell has below the lowest energy that is counted, as in the 2s bands of N, O and F, is left out, so its count can be short.", "Energies are from the Fermi level, and states are counted down to −12 eV. A shell may have gaps between its marks, so its centre is a mean and needn't be a level. Weight in a distant band can pull a mark far out, and the centre too.", "The U lowers the filled states of the shell that it acts on and raises the empty ones, so these figures depend on its size.", "Densities of states are of both spins, and are converged to about 5%, except beside narrow peaks and in dips. Those at the Fermi level are averaged over about 0.1 eV, so beside a steep edge they take in its tail.", "The rest of the states lies in shells that aren't named, such as most elements' outer s, or in no orbital, as between the atoms. Most metals' empty p shells aren't projected on, so their neighbours' counts and shares take in part of that weight.", "The remaining notes are on the crystal's structure and ground state.", "r²SCAN+U can choose the wrong magnetic order, or give one to a crystal that really has none."], "caution": "The crystal's structure or ground state is in some doubt; see the notes after the results.", "values": {"filled_shells": {"Mn 3d": {"electrons_per_atom": 4.7, "centre_eV": -4.22, "lower_mark_eV": -6.7, "upper_mark_eV": -1.2}, "P 3p": {"electrons_per_atom": 1.0, "centre_eV": -5.11, "lower_mark_eV": -6.6, "upper_mark_eV": -2.1}, "O 2p": {"electrons_per_atom": 4.9, "centre_eV": -2.94, "lower_mark_eV": -6.8, "upper_mark_eV": -0.5}}, "states_at_the_fermi_level_per_eV_per_atom": 0.43, "mean_states_per_eV_per_atom_in_ranges_from_the_fermi_level": {"−1.5 to 0 eV": 0.75, "−0.3 to 0 eV": 0.66, "0 to 0.3 eV": 0.2, "0 to 1.5 eV": 0.041}, "shares_at_the_fermi_level_percent": {"O 2p": 96, "Mn 3d": 3, "the rest": 1}, "states_at_the_fermi_level_per_eV_per_atom_of_its_element": {"Mn 3d": 0.1, "P 3p": 0.005, "O 2p": 0.59}}, "structure": {"cell": {"a": 8.086, "c": 21.431}, "sites": [["Mn", "6c", 0, 0, 0.14], ["Mn", "6c", 0, 0, 0.3531], ["P", "18f", 0.0005, 0.2853, 0.7494], ["O", "18f", 0.0033, 0.8104, 0.1889], ["O", "18f", 0.0331, 0.1989, 0.0875], ["O", "18f", 0.0833, 0.2168, 0.6972], ["O", "18f", 0.092, 0.2218, 0.403]], "relaxed_in": "r²SCAN+U (U = 1.7 eV on Mn)", "starting_structure": "a calculated one from the Materials Project"}, "ground_state": {"method": "r²SCAN+U", "program": "our DFT code", "energy_above_hull_meV_per_atom": 82, "magnetic_order": "ferrimagnetic", "kind_of_order_is_decided_in_this_method": false}, "notes_on_the_results": {"notes": ["Within 1.5 eV of the Fermi level the density of states, per eV and atom and averaged over about 0.1 eV, is highest (1.00) at −0.85 eV. It stays above half of that from −1.13 to −0.12 eV. Within 1.5 eV of the Fermi level it is lowest (0.000) at +1.10 eV.", "The remaining notes are on the crystal's structure and ground state.", "The magnetic order is undecided, since the lowest states are too close to rank with confidence.", "The electrons with a U may settle in several states, and this is the lowest that a search found in this cell.", "The ground state's Fermi level lies about 0.1 eV below a gap of about 1.9 eV, with 2 holes between them for every 34 atoms.", "The crystal comes out as a metal with its U, which suits insulators: a U favours moments, and an order of charges or orbitals that would open a gap can be missed."]}, "run_times": {"this_property": ["Our DFT code, r²SCAN+U single point with density of states (34 atoms, 180 k-points, 990-point k-mesh for the density of states, spin-polarised): 20 min on 16 vCPUs (AMD EPYC)."]}}